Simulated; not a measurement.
{"formula": "Zr5Mn4Ir", "space_group": "P4/mmm", "property": "electric field gradients and quadrupole couplings", "method": {"name": "r²SCAN", "program": "dft", "known_error": "These runs use the DFT code's usual PAW data, as the ground state did."}, "notes": ["The gradients are for atoms at rest. Vzz is the tensor's principal value of largest size. A coupling is the size of eQVzz/h, for the isotope's tabulated quadrupole moment Q (Stone, IAEA, INDC(NDS)-0833, 2021). A site's number counts its element's sites in the structure's order.", "Spin–orbit coupling is left out, which can move the gradients at and beside Ir. In our tests it moved some heavy elements' by next to nothing, and Bi's in Bi₂Se₃ by over half.", "The gradients are those of the magnetic state, whose order, uneven filling of the orbitals or slight distortion can give a site a gradient or an asymmetry that the structure's symmetry forbids. Where it makes a site's atoms differ, the largest is given. An NQR line leaves out the hyperfine field of that order, which would split it.", "The remaining notes are on the crystal's structure and ground state.", "r²SCAN can give a metal moments that are too large, or that the real one lacks, and can choose the wrong order.", "r²SCAN's large moments on Mn made several metals' volumes over 5% too large in our tests."], "caution": "Some of these results are doubtful; see the notes after them.", "values": {"sites": {"Zr1": {"Vzz_1e21_V_per_m2": -2.1, "asymmetry": 0.0, "isotope": "91Zr", "quadrupole_coupling_size_MHz": 8.94, "highest_NQR_line_MHz": 2.68}, "Zr2": {"Vzz_1e21_V_per_m2": -2.08, "asymmetry": 0.0, "isotope": "91Zr", "quadrupole_coupling_size_MHz": 8.86, "highest_NQR_line_MHz": 2.66}, "Zr3": {"Vzz_1e21_V_per_m2": -1.55, "asymmetry": 0.0, "isotope": "91Zr", "quadrupole_coupling_size_MHz": 6.59, "highest_NQR_line_MHz": 1.98}, "Mn1": {"Vzz_1e21_V_per_m2": -1.06, "asymmetry": 0.0, "isotope": "55Mn", "quadrupole_coupling_size_MHz": 8.45, "highest_NQR_line_MHz": 2.53}, "Mn2": {"Vzz_1e21_V_per_m2": -0.53, "asymmetry": 0.0, "isotope": "55Mn", "quadrupole_coupling_size_MHz": 4.23, "highest_NQR_line_MHz": 1.27}, "Ir": {"Vzz_1e21_V_per_m2": 1.71, "asymmetry": 0.0, "Vzz_axis": "along c", "isotope": "191Ir", "quadrupole_coupling_size_MHz": 33.8, "highest_NQR_line_MHz": 16.9}}}, "structure": {"cell": {"a": 3.103, "c": 19.38}, "sites": [["Zr", "1a", 0, 0, 0], ["Zr", "2g", 0, 0, 0.2055], ["Zr", "2g", 0, 0, 0.4073], ["Mn", "2h", 0.5, 0.5, 0.1016], ["Mn", "2h", 0.5, 0.5, 0.306], ["Ir", "1d", 0.5, 0.5, 0.5]], "relaxed_in": "r²SCAN", "starting_structure": "a guess, made by putting other elements into a known structure and scaling its cell"}, "ground_state": {"method": "r²SCAN", "program": "dft", "energy_above_hull_meV_per_atom": 141, "magnetic_order": "antiferromagnetic"}, "notes_on_the_results": {"notes": ["At Ir, a coarser mesh of k-points changes the gradient by 6%.", "By Löwdin's projections in the DFT code, Ir's d orbitals hold 8.01 electrons, and dxy + dx²−y² − (dxz + dyz)/2 − dz² is +0.04, with z along the axis of Vzz. These counts move charge from anions to cations, so they compare only between sites with like neighbours, and to about 0.03 electron. A positive imbalance makes Vzz more positive, but uneven p orbitals, which aren't counted, often outweigh it.", "The gradient at Ir is less sure than the known error says.", "At Zr1, Zr2, Zr3, Mn1 and Mn2, a coarser mesh of k-points may change the gradient by up to a quarter, or by 0.04 × 10²¹ V/m² where it is small.", "The remaining notes are on the crystal's structure and ground state.", "The crystal's relaxation moved far from the starting structure."]}, "run_times": {"this_property": ["r²SCAN single point with electric field gradients (10 atoms, 2,028 k-points, spin-polarised): 2.4 min on 16 vCPUs (Intel Xeon).", "r²SCAN single point with electric field gradients on a coarser k-mesh as a check (10 atoms, 1,024 k-points, spin-polarised): 8.8 min on 4 vCPUs (Intel Xeon).", "r²SCAN single point (10 atoms, 484 k-points, spin-polarised): 33 s on 16 vCPUs (AMD EPYC).", "Together these used 83 vCPU-minutes."]}}